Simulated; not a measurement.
{"formula": "K6OCl4", "space_group": "R-3c", "property": "relaxed structure and formation energy", "method": {"name": "r²SCAN+rVV10", "program": "dft"}, "notes": ["A learned potential took the relaxation's first steps, and DFT finished it. No distortion of lower symmetry was looked for, except any that an order of spins or orbitals brings, so the crystal may be unstable against one.", "The hull is built from a list of measured and predicted phases of these elements, in the same method. Most of those were relaxed by a learned potential and then loosely by DFT, which in a few left the potential's cell as it was.", "A label such as Cl1 counts that element's sites, in the structure's order.", "The formation energy is relative to bcc K, O₂ molecules and Cl₂ molecules.", "Our list of phases has no other structure of this formula, so none was compared.", "The gap in r²SCAN+rVV10 is typically 20 to 30% too narrow, by our tests."], "values": {"formation_energy_eV_per_atom": -1.991, "energy_above_hull_meV_per_atom": 5, "cohesive_energy_eV_per_atom": 3.23, "band_gap_eV": 2.29, "gap_is_direct": true, "least_direct_gap_eV": 2.29, "density_g_per_cm3": 2.12, "volume_Å3_per_atom": 27.93, "magnetic_order": "none", "dimensions_of_bonding": 3, "is_polar": false, "nearest_neighbours_Å": {"K–O": 2.54, "K–Cl": 3.06}, "neighbours": {"K": "1 O at 2.54 Å and 5 Cl at 3.06 to 3.33 Å [KOCl₅ octahedron, angles 84 to 104°]", "O": "6 K at 2.54 Å", "Cl1": "6 K at 3.06 Å", "Cl2": "8 K at 3.21 to 3.33 Å"}, "shortest_distances_of_other_pairs_Å": {"K–K": 3.56}, "lowest_mixture_of_other_formulas": [{"formula": "KCl", "space_group": "Fm-3m", "share_of_atoms": 0.727, "formation_energy_eV_per_atom": -2.288, "structure_is_from": "the Materials Project"}, {"formula": "K2O", "space_group": "Fm-3m", "share_of_atoms": 0.273, "formation_energy_eV_per_atom": -1.214, "structure_is_from": "the Materials Project"}], "energy_above_that_mixture_meV_per_atom": 5}, "structure": {"cell": {"a": 11.897, "c": 15.037}, "sites": [["K", "36f", 0.0262, 0.1843, 0.4011], ["O", "6b", 0, 0, 0], ["Cl", "6a", 0, 0, 0.25], ["Cl", "18e", 0.3705, 0, 0.25]], "relaxed_in": "r²SCAN+rVV10", "before_relaxation": {"source": "a calculated one from the Alexandria database", "space_group": "R-3c", "cell": {"a": 12.337, "c": 15.259}, "sites": [["K", "36f", 0.0274, 0.182, 0.4013], ["O", "6b", 0, 0, 0], ["Cl", "6a", 0, 0, 0.25], ["Cl", "18e", 0.368, 0, 0.25]]}}, "notes_on_the_results": {"notes": ["The relaxed crystal is itself among the listed phases, one built by analogy with a form of Rb₆OCl₄.", "No moments survive from a start with parallel spins.", "The band gap is direct, at Γ."], "on_the_method": {"known_error": "On compounds with a large volume per atom in our tests, it missed measured formation enthalpies by 0.06 eV per atom and volumes by 1.7% on average. Its competing phases and elements may have used any of our builds. Put on one zero, their energies agreed within 0.13 meV per atom in nine of ten, but about one magnetic run in fifty ended in another state."}}, "run_times": {"relaxation_and_ground_state": ["The learned potential PET-MAD, first guess at the structure, which DFT may not use (22 atoms): 9 s on 4 vCPUs (AMD EPYC).", "r²SCAN+rVV10 single point, 2 runs (22 atoms): 7 s (80 k-points) and 15 s (3×3×3 k-mesh, spin-polarised) on 16 vCPUs (Intel Xeon).", "r²SCAN+rVV10 relaxation (22 atoms, 3×3×3 k-mesh, 4 steps): 15 s on 16 vCPUs (Intel Xeon).", "r²SCAN+rVV10 single point with band energies (22 atoms, 3×3×3 k-mesh, bands at 27 k-points): 8 s on 16 vCPUs (AMD EPYC).", "r²SCAN+rVV10 single point with band energies (22 atoms, 3×3×3 k-mesh, bands at 3 k-points): 18 s on 4 vCPUs (Intel Xeon).", "Together these used 14 vCPU-minutes."]}}